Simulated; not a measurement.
{"material": "amorphous AlN", "defect": "holes trapped by the film itself, singly and as a closed-shell pair", "method": "These results are calculated by density functional theory, in the hybrid HSE06 unless a key names another functional. The film is modelled by 6 periodic cells, with no surface, which were chosen from 12 for a low energy and a wide gap. First the learned potential PET-MAD-S 1.6 quenched them from the melt at about 100 K/ps, with springs to keep hot anions from pairing. r²SCAN then aged each by keeping whichever of over 100 local disturbances lowered it, and r²SCAN+rVV10 relaxed it to zero stress. Plain r²SCAN then relaxed its atoms once more. Each site is one cell, with the deepest trap that was found in it at each charge. A pair can lie elsewhere than a single carrier, or switch several bonds, so U needn't be one trap's. Our plane-wave PAW DFT code relaxed each charge at fixed volume and spin, first in r²SCAN (500 eV) from distorted starts and from the neighbouring charges' structures, and then in HSE06 (450 eV) from the best of those, at the k-point (¼, ¼, ¼), with Γ too for the band edges. Spin–orbit coupling and zero-point motion are left out. Charged cells have Kumagai and Oba's correction, and vertical levels that of Gake et al., both in our own code, with the film's dielectric constants from perturbation theory in r²SCAN, at Γ in one to three of its cells.", "known_error": "In our tests, mostly on vacancies, H and main-group guests in oxides and nitrides, a site's thermodynamic level in HSE06 moved by 0.05 eV in VASP at the same structures (root mean square), by 0.2 in a cell four times as large, and by 0.2 with 60% more starts, which moved a mean of six sites by 0.1. Most hardly moved, and a few by 1 eV or more. Those starts moved HSE06's vertical levels by 0.4 eV, and formation energies in both HSE06 and r²SCAN by 0.2, apart from two sites in Si₃N₄. Where we compared them, HSE06's gaps of such cells lay from about 1.5 eV under measured ones (SiO₂ and AlN) to about 1 over (Nb₂O₅), so whether a level near an edge is in a real film's gap isn't settled.", "check_against_measurements": "We found no measured level of an identified defect in an amorphous nitride. In HSE06, eleven vertical levels in amorphous oxides were 0.9 eV from measured absorption, photoemission and detrapping energies (root mean square), which misses our bar of 0.6, though an absorption also has the attraction that these leave out. The error in a change was 1.2 eV, against 2.1 for predicting none. HSE06's thermodynamic levels in two silicate glasses failed against redox potentials in melts: under 80% of pairs were in order, and changes were worse than predicting none. A melt compensates each charge and these cells don't, and the errors follow the defect's charge, by about 1 eV for each unit.", "definitions": "A level is the Fermi level at which two relaxed charges are equal in energy, whatever barrier lies between them. A vertical level keeps the atoms of its first charge, and has no attraction between electron and hole. Each method's edges are its own highest filled and lowest empty levels of the same cell with nothing added. They can be tail states, and they and the film's own traps can lie on the miscoordinated atoms that a fast quench leaves. U is the level at which a charge gains an electron less that at which it loses one. A carrier counts as spread if under about half of it lies in a sphere of 15 atoms' volume. So small a cell can't hold a shallow, hydrogen-like state. A state with no unpaired electron is spin-restricted. Each method has its own state of each charge, which is the lowest that it found, except that one with a spread carrier has to be 0.7 eV lower to count. Charges that weren't tried can be lower, as the film itself can trap further carriers. A bond is any contact within 0.45 Å of the covalent radii's sum that no third atom bridges at over 80°. An atom's spin or share is that in its Voronoi cell.", "charges_tried": ["+2", "+1", "0"], "site": "6 of 6", "the_host_cells_atoms_by_number_of_bonds_in_r2scan": {"Al": {"4": 51, "5": 3}, "N": {"3": 1, "4": 49, "5": 4}}, "structure_before_relaxing_made_from_the_r2scan_host": {"lattice_angstrom": [[10.345, -0.01, -0.03], [-0.01, 10.449, 0.136], [-0.03, 0.136, 10.866]], "positions_angstrom": {"Al1": [2.64, 5.75, 8.43], "Al2": [3.62, 6.28, 2.15], "Al3": [2.04, 7.48, 6.22], "Al4": [5.3, 8.12, 1.53], "Al5": [7.94, 7.96, 10.66], "Al6": [5.84, 3.14, 5.08], "Al7": [6.92, 2.48, 2.46], "Al8": [7.65, 4.36, 9.12], "Al9": [6.53, 1.86, 7.75], "Al10": [9.34, 6.82, 5.36], "Al11": [10.36, 9.59, 3.05], "Al12": [4.44, 0.67, 1.73], "Al13": [5.62, 0.11, 3.79], "Al14": [2.45, 4.37, 10.92], "Al15": [2.85, 9.92, 7.93], "Al16": [1.67, 7.42, 3.79], "Al17": [7.8, 7.5, 7.73], "Al18": [8.33, 1.03, 4.96], "Al19": [0.64, 2.03, 5.98], "Al20": [1.8, 2.66, 8.92], "Al21": [5.23, 5.73, 10.55], "Al22": [6.14, 2.59, 10.86], "Al23": [9.36, 6.73, 2.47], "Al24": [0.4, 8.05, 8.86], "Al25": [0.54, 1.56, 3.34], "Al26": [3.15, 2.39, 3.88], "Al27": [5.68, 9.65, 6.61], "Al28": [4.69, 4.04, 8.49], "Al29": [10.06, 10.11, 10.99], "Al30": [8.53, 9.84, 7.49], "Al31": [0.27, 9.4, 5.95], "Al32": [2.78, 9.32, 10.89], "Al33": [9.11, 4.09, 4.35], "Al34": [3.48, 5.15, 5.01], "Al35": [10.17, 5.59, 10.41], "Al36": [7.68, 0.61, 10.3], "Al37": [5.56, 6.44, 7.21], "Al38": [9.65, 2.34, 0.02], "Al39": [3.6, 1.76, 6.74], "Al40": [4.8, 7.65, 4.52], "Al41": [7.97, 4.5, 6.61], "Al42": [4.19, 0.7, 9.64], "Al43": [6.62, 5.7, 3.8], "Al44": [1.18, 4.6, 2.5], "Al45": [5.08, 8.02, 9.23], "Al46": [2.92, 10.09, 4.82], "Al47": [0.63, 4.9, 7.14], "Al48": [1.4, 7.38, 0.96], "Al49": [4.95, 3.97, 2.18], "Al50": [7.71, 8.61, 4.57], "Al51": [1.81, 1.55, 1.06], "Al52": [8.36, 4.76, 1.29], "Al53": [7.67, 10.29, 2.05], "Al54": [9.46, 1.95, 8.0], "N55": [5.98, 4.13, 9.87], "N56": [0.46, 7.91, 2.46], "N57": [3.27, 7.87, 1.24], "N58": [9.7, 2.33, 4.52], "N59": [6.03, 7.5, 10.78], "N60": [3.22, 0.49, 0.4], "N61": [3.07, 8.22, 4.76], "N62": [5.84, 9.87, 2.08], "N63": [0.7, 6.13, 8.79], "N64": [7.28, 4.28, 4.94], "N65": [0.55, 7.65, 5.19], "N66": [1.05, 10.38, 4.45], "N67": [7.84, 1.72, 0.98], "N68": [8.13, 6.94, 3.87], "N69": [2.37, 2.3, 5.52], "N70": [3.87, 0.68, 3.49], "N71": [0.99, 8.83, 10.5], "N72": [4.44, 6.21, 8.76], "N73": [2.98, 4.07, 9.14], "N74": [9.6, 5.1, 5.93], "N75": [1.31, 5.5, 0.75], "N76": [8.6, 8.37, 6.25], "N77": [0.31, 0.53, 1.61], "N78": [4.03, 4.94, 0.94], "N79": [1.45, 8.81, 7.45], "N80": [6.04, 1.22, 9.56], "N81": [8.82, 8.44, 8.93], "N82": [5.07, 6.1, 5.5], "N83": [7.96, 3.04, 7.82], "N84": [8.89, 6.48, 0.65], "N85": [5.23, 2.29, 1.53], "N86": [1.81, 2.74, 2.59], "N87": [3.94, 10.38, 6.47], "N88": [1.17, 2.86, 10.68], "N89": [6.04, 8.19, 7.69], "N90": [8.58, 10.01, 3.69], "N91": [6.69, 1.64, 4.13], "N92": [2.9, 1.29, 8.42], "N93": [3.86, 9.33, 9.39], "N94": [2.34, 5.64, 6.58], "N95": [5.27, 6.83, 2.89], "N96": [7.3, 5.74, 7.82], "N97": [5.13, 2.9, 6.97], "N98": [8.31, 9.46, 0.56], "N99": [9.69, 4.82, 2.73], "N100": [4.41, 3.75, 4.01], "N101": [9.81, 0.56, 6.61], "N102": [7.1, 0.41, 6.77], "N103": [9.38, 1.06, 9.64], "N104": [6.82, 4.38, 2.23], "N105": [5.96, 9.05, 4.88], "N106": [8.92, 4.17, 10.49], "N107": [0.53, 3.06, 7.61], "N108": [2.39, 5.72, 3.46]}}, "gap_in_hse06_ev": 3.47, "gap_in_r2scan_ev": 2.75, "levels": [{"charges": "+2/+1", "above_valence_edge_in_hse06_ev": -0.19, "below_conduction_edge_in_hse06_ev": 3.65, "above_valence_edge_in_r2scan_ev": -0.96, "notes_on_hse06": ["Here it lies below the valence edge, so charge +2 is at best metastable."]}, {"charges": "+1/0", "above_valence_edge_in_hse06_ev": 0.53, "below_conduction_edge_in_hse06_ev": 2.94, "above_valence_edge_in_r2scan_ev": 0.06}, {"charges": "+2/0", "above_valence_edge_in_hse06_ev": 0.17, "below_conduction_edge_in_hse06_ev": 3.3, "above_valence_edge_in_r2scan_ev": -0.45}], "vertical_levels": [{"from_charge": "+1", "to_charge": "0", "above_valence_edge_in_hse06_ev": 1.59, "below_conduction_edge_in_hse06_ev": 1.88}], "u_by_charge_in_hse06_ev": {"+1": 0.72}, "states_in_hse06": [{"charge": "+2", "unpaired_electrons": 0, "carriers": "bound", "correction_included_in_hse06_ev": 0.7, "new_bonds_between_anions": ["N65–N66 at 1.62 Å"], "trapped_pairs": [{"what": "two holes, in a new bond", "mainly_on": [{"atom": "N65", "bonds": "N at 1.62, Al at 1.86, Al at 1.87, Al at 1.89, Al at 2.04 Å"}, {"atom": "N66", "bonds": "N at 1.62, Al at 1.81, Al at 1.88, Al at 2.13 Å"}]}], "other_minima": [{"uncorrected_energy_over_this_in_hse06_ev": 0.95, "unpaired_electrons": 0, "carriers": "some spread over the cell"}], "unpaired_electrons_tried_in_either_method": [0], "starts": {"HSE06": 2, "r²SCAN": 17}, "largest_force_ev_per_angstrom": 0.014, "relaxed_positions_of_atoms_that_moved_over_0.15_angstrom": {"Al16": [1.86, 7.57, 3.65], "Al25": [0.21, 1.96, 3.0], "Al31": [0.17, 9.37, 6.33], "Al46": [2.92, 10.1, 4.97], "N65": [0.69, 7.86, 5.06], "N66": [0.91, 9.42, 4.68], "N69": [2.27, 1.64, 5.4], "N87": [4.01, 10.28, 6.56]}}, {"charge": "+1", "unpaired_electrons": 1, "carriers": "bound", "lowest_of_the_charges_tried_at_fermi_levels": "below 0.53 eV", "correction_included_in_hse06_ev": 0.19, "atoms_with_most_spin": [{"atom": "N82", "spin": 0.79, "bonds": "Al at 1.85, Al at 1.92, Al at 1.96 Å"}], "unpaired_electrons_tried_in_either_method": [1], "starts": {"HSE06": 6, "r²SCAN": 8}, "largest_force_ev_per_angstrom": 0.015, "relaxed_positions_of_atoms_that_moved_over_0.15_angstrom": {"Al34": [3.3, 4.99, 5.04], "Al43": [6.78, 5.7, 3.55], "N64": [7.2, 4.41, 4.92], "N69": [2.4, 2.47, 5.52], "N82": [4.79, 6.1, 5.69]}}, {"charge": "0", "unpaired_electrons": 0, "lowest_of_the_charges_tried_at_fermi_levels": "above 0.53 eV", "unpaired_electrons_tried_in_either_method": [0], "starts": {"HSE06": 2, "r²SCAN": 3}, "largest_force_ev_per_angstrom": 0.021}]}